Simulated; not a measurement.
{"formula": "Tl6SeI4", "space_group": "P4/mnc", "property": "relaxed structure and ground state", "method": {"name": "revPBE+D3", "program": "dft", "in_general": "The crystal is relaxed with density functional theory in a plane-wave PAW code, using revPBE+D3, with spin. That is revPBE, a GGA functional, with the D3(BJ) correction for dispersion forces. DFT starts from a learned potential's guess (PET-MAD or PET-OMat) where that lies near the starting structure, and from the starting structure too where the guess goes far. A few collinear magnetic orders are tried wherever a moment survives, and the relaxation keeps the starting symmetry unless such an order lowers it. All this is at 0 K, for perfectly ordered crystals, without zero-point energy, spin–orbit coupling or a Hubbard U.", "caveats": ["Spin–orbit coupling, which is left out, may narrow this gap. In our tests on 202 insulators with thallium, pooled over methods from PBE and r²SCAN to hybrids and G₀W₀, it took 0.15 eV off the gap in the median, and up to 1.0."]}, "values": {"volume_Å3_per_atom": 37.23, "density_g_per_cm3": 7.35, "formation_energy_eV_per_atom": -0.576, "band_gap_eV": 1.52, "least_direct_gap_eV": 1.52, "magnetic_order": "none"}, "structure": {"cell": {"a": 9.178, "c": 9.722}, "sites": [["Tl", "4e", 0, 0, 0.3078], ["Tl", "8h", 0.1115, 0.3186, 0], ["Se", "2a", 0, 0, 0], ["I", "8g", 0.1628, 0.6628, 0.25]], "relaxed_in": "revPBE+D3", "starting_structure": "a measured one from the Crystallography Open Database", "before_relaxation": {"space_group": "P4/mnc", "cell": {"a": 9.178, "c": 9.675}, "sites": [["Tl", "4e", 0, 0, 0.3054], ["Tl", "8h", 0.1095, 0.317, 0], ["Se", "2a", 0, 0, 0], ["I", "8g", 0.163, 0.663, 0.25]]}}, "measured": ["Measured at an unlisted temperature: a = 9.178 Å and c = 9.675 Å (Johnsen et al., Journal of the American Chemical Society, 2011; COD 4106340). The relaxed volume is 0.5% larger. In the measured cell, the relaxed fractional coordinates put every atom within 0.03 Å of its measured place."], "notes_on_the_results": {"notes": ["Relaxed Tl₆SeI₄: space group P4/mnc, 22 atoms in the primitive cell, 37.23 Å³ per atom, 7.35 g/cm³", "Neighbours: Tl1 has 1 Se at 2.99 Å, 4 I at 3.48 Å and 1 Tl at 3.74 Å. Tl2 has 1 Se at 3.10 Å, 6 I (4 at 3.50 and 2 at 4.01 Å) and 1 Tl at 3.91 Å. Se has 6 Tl (2 at 2.99 and 4 at 3.10 Å). I has 8 Tl (2 at 3.48, 4 at 3.50 and 2 at 4.01 Å).", "Formation energy: −0.576 eV per atom, from hcp Tl (space group P6_3/mmc), trigonal Se (space group P3_121) and solid I₂ (space group Cmce).", "Magnetism: no moments survive from a start with parallel spins.", "Band gap (revPBE+D3): 1.52 eV, direct, at Γ. Spin–orbit coupling, which is left out, may narrow this gap. In our tests on 202 insulators with thallium, pooled over methods from PBE and r²SCAN to hybrids and G₀W₀, it took 0.15 eV off the gap in the median, and up to 1.0."]}, "run_times": {"this_calculation": ["revPBE+D3 single point (22 atoms, 3×3×3 k-mesh, spin-polarised): 49 s on 4 vCPUs (AMD EPYC).", "revPBE+D3 relaxation, 2 runs (22 atoms): 9 s (54 k-points, 3 steps) and 13 s (3×3×3 k-mesh, 7 steps) on 16 vCPUs (AMD EPYC).", "revPBE+D3 single point with band energies (22 atoms, 3×3×3 k-mesh, bands at 52 k-points): 16 s on 16 vCPUs (AMD EPYC).", "revPBE+D3 single point with band energies (22 atoms, 3×3×3 k-mesh, bands at 5 k-points): 13 s on 4 vCPUs (AMD EPYC).", "s-dftd3, D3 dispersion energies at several volumes (22 atoms): 1 s on 4 vCPUs (AMD EPYC).", "Together these used 14 vCPU-minutes."]}}